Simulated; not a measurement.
{"formula": "Lu7Te", "space_group": "Cmcm", "property": "electric field gradients and quadrupole couplings", "method": {"name": "r²SCAN", "program": "dft", "known_error": "In our tests on 74 crystals, 83 quadrupole couplings of various elements lay typically 10% from the measured ones, and within 25% four times in five, though small ones can be far off."}, "notes": ["The gradients are for atoms at rest. Vzz is the tensor's principal value of largest size. A coupling is the size of eQVzz/h, for the isotope's tabulated quadrupole moment Q (Stone, IAEA, INDC(NDS)-0833, 2021). A site's number counts its element's sites in the structure's order.", "Spin–orbit coupling is left out, which can move the gradients at and beside Lu and Te. In our tests it moved some heavy elements' by next to nothing, and Bi's in Bi₂Se₃ by over half."], "caution": "Some of these results are doubtful; see the notes after them.", "values": {"sites": {"Lu1": {"Vzz_1e21_V_per_m2": 20.5, "asymmetry": 0.22, "Vzz_axis": "along b (towards a neighbouring Te)", "isotope": "175Lu", "quadrupole_coupling_size_MHz": 1733, "highest_NQR_line_MHz": 369}, "Lu2": {"Vzz_1e21_V_per_m2": 13.2, "asymmetry": 0.68, "Vzz_axis": "at 49° to its shortest bond (to Lu)", "isotope": "175Lu", "quadrupole_coupling_size_MHz": 1117, "highest_NQR_line_MHz": 228}, "Lu3": {"Vzz_1e21_V_per_m2": -6.33, "asymmetry": 0.08, "Vzz_axis": "towards a neighbouring Lu", "isotope": "175Lu", "quadrupole_coupling_size_MHz": 534, "highest_NQR_line_MHz": 114}, "Lu4": {"Vzz_1e21_V_per_m2": -11.8, "asymmetry": 0.46, "Vzz_axis": "along a", "isotope": "175Lu", "quadrupole_coupling_size_MHz": 996, "highest_NQR_line_MHz": 209}, "Te": {"Vzz_1e21_V_per_m2": -15.8, "asymmetry": 0.49}}}, "structure": {"cell": {"a": 3.74, "b": 12.182, "c": 19.732}, "sites": [["Lu", "4c", 0, 0.0631, 0.25], ["Lu", "8f", 0, 0.1435, 0.012], ["Lu", "8f", 0, 0.2537, 0.6445], ["Lu", "8f", 0, 0.482, 0.1082], ["Te", "4c", 0, 0.352, 0.25]], "relaxed_in": "r²SCAN", "starting_structure": "a measured one from the Crystallography Open Database"}, "ground_state": {"method": "r²SCAN", "program": "dft", "energy_above_hull_meV_per_atom": 14, "magnetic_order": "none"}, "notes_on_the_results": {"notes": ["At Te, a coarser mesh of k-points may change the gradient by up to a quarter, or by 0.04 × 10²¹ V/m² where it is small."]}, "run_times": {"this_property": ["r²SCAN single point with electric field gradients, 2 runs (16 atoms): 41 s (216 k-points) and 62 s (432 k-points) on 16 vCPUs (AMD EPYC)."]}}